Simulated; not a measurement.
{"formula": "CrVO3", "space_group": "P1", "property": "orbital make-up of the electronic states", "method": {"name": "r²SCAN+U (U = 1 eV on Cr and 1 eV on V), with Löwdin's projections of the states", "program": "our DFT code", "known_error": "In our tests on eleven compounds of Cr to Ni, VASP's U, which acts on other orbitals than our DFT code's, gave the d states 1 to 9 points more of the valence edge, in one made the lowest empty state another band's, and moved the d states' centre up by up to 0.4 eV and the anion's p down by up to 0.6 in the five where those were compared, while another choice of orbitals often changes a share by 10 to 60% of itself."}, "notes": ["Our DFT code projects the states on free atoms' orbitals, made orthogonal by Löwdin's method, and our own script averages over energy, so counts and shares are approximate.", "A shell's centre is the mean energy of the middle 80% of its filled states, over all its element's atoms, and its marks are the means around their 10% and 90% points. Its count includes its share of the bonds, so a formally empty shell has one too.", "What a shell has below the lowest energy that is counted, as in the 2s bands of N, O and F, is left out, so its count can be short.", "Energies are from the valence-band top, and states are counted down to −12 eV. A shell may have gaps between its marks, so its centre is a mean and needn't be a level. Weight in a distant band can pull a mark far out, and the centre too.", "The U lowers the filled states of the shell that it acts on and raises the empty ones, so these figures depend on its size.", "The shares of the highest filled and the lowest empty state are means over any states that are degenerate with them. Those within 0.3 eV can differ, since a flatter band nearby can outweigh that state.", "The rest of the states lies in shells that aren't named, such as most elements' outer s, or in no orbital, as between the atoms. Most metals' empty p shells aren't projected on, so their neighbours' counts and shares take in part of that weight.", "The remaining notes are on the crystal's structure and ground state.", "In our tests on oxides, the gap in r²SCAN with a U missed measured ones by 0.5 eV on average, and was about as often too wide as too narrow.", "r²SCAN+U can choose the wrong magnetic order, or give one to a crystal that really has none."], "caution": "The crystal's structure or ground state is in some doubt; see the notes after the results.", "structure": {"cell": {"a": 4.99, "b": 5.422, "c": 7.393, "alpha": 83.19, "beta": 89.89, "gamma": 90.02}, "sites": [["Cr", "1a", 0, 0, 0], ["Cr", "1a", 0.0006, 0.0023, 0.5005], ["Cr", "1a", 0.5001, 0.89, 0.6952], ["Cr", "1a", 0.9984, 0.3944, 0.1951], ["V", "1a", 0.0018, 0.3955, 0.6958], ["V", "1a", 0.4982, 0.8985, 0.1982], ["V", "1a", 0.5004, 0.4969, 0.4956], ["V", "1a", 0.5029, 0.4994, 0.9963], ["O", "1a", 0.1538, 0.0416, 0.7508], ["O", "1a", 0.1547, 0.3469, 0.4407], ["O", "1a", 0.1932, 0.6978, 0.0948], ["O", "1a", 0.3027, 0.1999, 0.0943], ["O", "1a", 0.3477, 0.8553, 0.4447], ["O", "1a", 0.345, 0.5435, 0.7464], ["O", "1a", 0.6519, 0.852, 0.9444], ["O", "1a", 0.6569, 0.5458, 0.2529], ["O", "1a", 0.6957, 0.1925, 0.5983], ["O", "1a", 0.8056, 0.6983, 0.5997], ["O", "1a", 0.8453, 0.3508, 0.9465], ["O", "1a", 0.8523, 0.0474, 0.2507]], "relaxed_in": "r²SCAN+U (U = 1 eV on Cr and 1 eV on V)", "starting_structure": "a calculated one from the Materials Project"}, "values": {"filled_shells": {"Cr 3d": {"electrons_per_atom": 4.1, "centre_eV": -3.19, "lower_mark_eV": -6.4, "upper_mark_eV": -1.3}, "V 3d": {"electrons_per_atom": 3.1, "centre_eV": -2.51, "lower_mark_eV": -6.3, "upper_mark_eV": -0.2}, "O 2p": {"electrons_per_atom": 5.0, "centre_eV": -4.67, "lower_mark_eV": -6.6, "upper_mark_eV": -2.5}}, "shares_within_0.3_eV_of_the_valence_band_top_percent": {"V 3d": 75, "O 2p": 18, "Cr 3d": 5, "the rest": 2}, "shares_within_0.3_eV_of_the_conduction_band_bottom_percent": {"V 3d": 78, "O 2p": 12, "Cr 3d": 8, "the rest": 2}, "shares_of_the_highest_filled_state_percent": {"V 3d": 72, "O 2p": 20, "Cr 3d": 6, "the rest": 2}, "shares_of_the_lowest_empty_state_percent": {"V 3d": 80, "O 2p": 11, "Cr 3d": 7, "the rest": 3}}, "ground_state": {"method": "r²SCAN+U", "program": "our DFT code", "energy_above_hull_meV_per_atom": 6, "magnetic_order": "antiferromagnetic"}, "notes_on_the_results": {"notes": ["The remaining notes are on the crystal's structure and ground state.", "The electrons with a U may settle in several states, and this is the lowest that a search found in this cell."]}, "run_times": {"this_property": ["Our DFT code, r²SCAN+U single point with density of states (40 atoms, 45 k-points, 462-point k-mesh for the density of states, spin-polarised): 14 min on 16 vCPUs (AMD EPYC)."]}}